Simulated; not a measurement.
{"property": "core-level binding energies and their shifts (XPS)", "surface": "β-Si₃N₄(0001) with 6.0 OH and 6.0 NH per nm²", "species": "GaMe3 (trimethylgallium), adsorbed whole. Its Ga is bonded to 1 O of the surface.", "structure_from": "r²SCAN+rVV10 in our DFT code relaxed it, after a search with a learned potential. It's the lowest structure found in which the adsorbate stays whole, and its reactions, which may lead lower, weren't searched for. In that functional it lies at -0.79 eV from the clean slab and the free adsorbate.", "series": ["Core levels after adsorption of the compounds MMe3 on β-Si₃N₄(0001) with 6.0 OH and 6.0 NH per nm², changing the central atom M", "Core levels after adsorption of GaMe3 on β-Si₃N₄(0001), changing how the surface is ended"], "slab": "The slab was cut from the bulk crystal, with five atomic planes. Its lowest layers are held at the bulk's places, and their cut bonds are capped with H. Its top was annealed with the learned potential PET-MAD-S 1.6, and r²SCAN+rVV10 then chose among several forms. Here its cell has 45 Si, 60 N, 45 H, 9 O, Ga and 3 C in all, on 1.50 nm², which makes 0.67 of the added species per nm². The crystal's own narrow channels run straight through the slab, to its held back. Its lowest empty level lies at its back. The clean face is metastable, as a rearranged form of a slab of 150 atoms lies about 5.2 eV lower in r²SCAN+rVV10.", "definition": "A binding energy is the energy that takes one electron out of that atom's core shell, with the other electrons relaxed and the nuclei held, as in the main line of an X-ray photoelectron spectrum (XPS). It counts from the clean face's vacuum level, with the substrate's own lines held where they are on the clean face, as spectra are aligned in practice. A measured spectrum counts from the sample's Fermi level, and so lies several eV lower, so it's the distances between the lines here, the substrate's included, that compare with one. A shift is this line less the other, so that a positive one is a higher binding energy. Its initial-state part is the change in the depth of the shell's Kohn–Sham level without a hole, and its final-state part is the rest, which is negative where the hole is better screened. Satellites, multiplets and vibrations are left out.", "method": "Plane-wave PAW DFT in VASP 6.6.1, in r²SCAN, HSE06 and PBEsol, all on that one structure, with a cutoff of 450 eV, real-space projectors, Gaussian smearing of 0.05 eV, the Γ point, and the Coulomb kernel cut off across the vacuum. The PAW files are Si_GW, N_GW, H, O, Ga_d and C. Each energy is the difference of two self-consistent total energies, with and without the hole (ΔSCF). The hole is spherical and has no spin, and the rest of the core is frozen. The runs have no spin. The electron leaves the slab. Our own classical correction turns the thin slab, with a hole in every cell, into a thick solid with one hole. It treats the hole as a charge in a layered dielectric (after Komsa and Pasquarello, Phys. Rev. Lett. 110, 095505, 2013), whose permittivity is the slab's own answer to a field in r²SCAN. With a hole the bands' fillings are held, with few or no empty bands, so VASP's warnings of too few bands and of their order are expected. The energy is minimised until a step gains under 3 meV, or for at most 16 steps (twice, if those still gain over 30), in PBEsol from the ground state's orbitals, and then in each other functional from the last one's. That aims at the state which grows out of the ground state, though where the hole pulls an empty level down, electrons can drift into it. Charges are Bader's, from critic2, and count the hole's own. They're only a rough guide to a shift, since a hole makes its atom's basin swell, and the border between two atoms of one element moves easily. So a species' gain of Bader electrons overstates what the hole draws from the slab, most of all where its atom is bonded to the surface. A bond here is a distance within about 0.4 Å of the sum of two covalent radii.", "scale": "The calculation gives only differences, so each functional is made to match one measured line of each element, which no shift depends on: Ga 2p3/2 at 1116.4 eV from the Fermi level in gallium (as given by the X-Ray Data Booklet), with HSE06 made to match r²SCAN on GaMe3 gas instead; C 1s at 290.84 eV in CH4 gas (as given by Wang and Chong, 2025); O 1s at 539.9 eV in H2O gas (as given by Ozaki et al., 2016); N 1s at 405.52 eV in NH3 gas (as given by Jana and Herbert, 2023); Si 2p3/2 at 107.1 eV in SiH4 gas (our estimate from the 107.3 eV that Ozaki et al., 2016 give for Si 2p, which we take for the doublet's centre). ", "known_errors": "Our lab check was on OH, water and small molecules on oxides, half of them on TiO₂. r²SCAN missed 14 measured shifts between two lines of one element in one sample by 0.30 eV on average, or 11% of their mean size (HSE06 by 0.31 eV and PBEsol by 0.29 eV), and by 1.1 at most, and had the right sign in 14 of the 14 of 0.2 eV or more. It missed 4 distances between lines of unlike elements by 0.34 eV on average, or 0.16% (HSE06 by 0.26 eV and PBEsol by 0.53 eV), and by 0.5 at most. That met our own marks. It had no case like this one, with such a species on this sort of substrate, so these values' errors may be larger. The scale of Ga is set in a metallic crystal, and carries over to other materials less well. On such scales r²SCAN's binding energies of gases were off from measurements by -0.1 to +0.1 eV for Sn, -1.2 to -0.3 eV for Ti, -1.1 to -0.3 eV for Cr, +0.3 to +0.4 eV for Fe and +0.2 to +0.9 eV for Co (at most 0.3%), and no other element was tested. A distance between such a line and another element's has that error too, and shifts between like compounds should be surer. On the molecules by which we chose the PAW files, r²SCAN's shifts differed on average from those of all-electron PySCF, whose whole core relaxes, by 0.04 eV for Ga (2%; 4 molecules; 0.29 eV in the final-state part alone), 0.05 eV for C (1%; 10 molecules; 0.03 eV in the final-state part alone), 0.03 eV for O (2%; 8 molecules; 0.05 eV in the final-state part alone), 0.04 eV for N (1%; 8 molecules; 0.02 eV in the final-state part alone) and 0.18 eV for Si (7%; 6 molecules; 0.11 eV in the final-state part alone). In tests on a few insulators and semiconductors, a line moved by 0.03 eV on average and 0.16 at most with the holes twice as far apart, at the same coverage (21 holes, in PBEsol); by 0.03 eV on average and 0.10 at most with a thicker slab (9 holes, in PBEsol); by 0.01 eV on average and 0.08 at most with a finer k-mesh (15 holes, in PBEsol); by 0.03 eV on average and 0.13 at most with a cutoff of 600 eV and exact projectors (9 holes, in r²SCAN). Between our thin slabs of one compound, the distance of the substrate's own lines from each other varies by up to about 0.4 eV (0.7 in SrTiO₃). No shift of a surface species from a free molecule was checked against measurements, and such a one also has the error of the face's vacuum level. The lines are for this coverage, and include the field of the species in the other cells. In three PBEsol tests outside metals, a quarter of the coverage moved a line by 0.14 to 0.37 eV, or 14 to 27% of the species' change to the vacuum level. A line also depends on its structure: bonds 0.02 Å shorter moved one molecule's Hf 4f by 0.22 eV.", "substrate": {"about": "Its own lines are of a hole on one atom near the clean slab's middle, which is only 4 Å under its outermost atoms, moved by their initial-state shifts to the mean of that element's atoms there.", "binding_energy_eV": {"Si 2p3/2": {"r²SCAN": 107.09, "HSE06": 107.14, "PBEsol": 106.93}, "N 1s": {"r²SCAN": 402.82, "HSE06": 402.9, "PBEsol": 402.92}}, "standard_deviation_of_those_atoms'_levels_in_r²SCAN_eV": {"Si": 0.03, "N": 0.1}, "electronic_permittivity_in_the_slab's_middle_in_r²SCAN": 4.0, "change_of_the_vacuum_level_from_the_clean_face's_in_r²SCAN_eV": -0.11}, "lines": [{"line": "Ga 2p3/2", "atom": "Ga1", "which_is": "Ga in GaMe3, bonded to 3 C, and to O of the surface", "atoms_like_it_with_itself": 1, "bond_lengths_ang": {"C": [1.97, 1.97, 1.98], "surface O": [2.2]}, "height_over_the_clean_face's_outermost_heavy_atom_ang": 2.1, "binding_energy_eV": {"r²SCAN": 1121.99, "HSE06": 1121.99, "PBEsol": 1121.86}, "shifts": [{"from": "free GaMe3's Ga bonded to 3 C", "eV": {"r²SCAN": -1.17, "HSE06": -1.17, "PBEsol": -1.21}, "initial-state_part_in_r²SCAN_eV": -0.19, "final-state_part_in_r²SCAN_eV": -0.98}], "in_r²SCAN": {"bader_charge_without_and_with_the_hole_e": [1.33, 1.62], "species'_gain_of_bader_electrons_with_the_hole": 0.11, "correction_for_the_hole's_images_already_included_eV": 2.43}}, {"line": "C 1s", "atom": "C2", "which_is": "C in GaMe3, bonded to 3 H and Ga", "atoms_like_it_with_itself": 3, "bond_lengths_ang": {"H": [1.09, 1.09, 1.09], "Ga": [1.97]}, "height_over_the_clean_face's_outermost_heavy_atom_ang": 2.4, "binding_energy_eV": {"r²SCAN": 288.8, "HSE06": 288.81, "PBEsol": 288.86}, "shifts": [{"from": "free GaMe3's C bonded to 3 H and Ga", "eV": {"r²SCAN": -0.78, "HSE06": -0.78, "PBEsol": -0.82}, "initial-state_part_in_r²SCAN_eV": 0.14, "final-state_part_in_r²SCAN_eV": -0.92}], "in_r²SCAN": {"bader_charge_without_and_with_the_hole_e": [-0.41, -1.21], "species'_gain_of_bader_electrons_with_the_hole": 0.07, "range_of_the_like_atoms'_initial-state_shifts_from_this_one_eV": [-0.12, 0.32], "correction_for_the_hole's_images_already_included_eV": 2.46}}, {"line": "O 1s", "atom": "O3", "which_is": "surface O bonded to H and Si, and to Ga of the species", "atoms_like_it_with_itself": 1, "bond_lengths_ang": {"H": [1.0], "Si": [1.65], "species Ga": [2.2]}, "hydrogen_bonds": ["accepted from N, 2.25 Å from the H", "donated to N, 1.77 Å from the H"], "height_over_the_clean_face's_outermost_heavy_atom_ang": -0.1, "binding_energy_eV": {"r²SCAN": 538.1, "HSE06": 538.08, "PBEsol": 538.04}, "in_r²SCAN": {"bader_charge_without_and_with_the_hole_e": [-1.51, -0.93], "correction_for_the_hole's_images_already_included_eV": 2.12}}], "agreement_of_the_functionals": {"shifts_whose_sign_they_agree_on": 2, "shifts_whose_sign_they_disagree_on": 0, "their_mean_span": "0.04 eV, or 4% of the shifts' mean size"}, "clean_face's_top_atoms'_binding_energies_in_r²SCAN_eV": ["O bonded to H and Si, 0.0 Å deep: 537.84"], "structure": {"about": "In Å, with z along the outward normal. The atoms with lines are numbered, and the rest of the species and the slab's nearest atoms follow.", "cell_ang": [[13.158, 0.0, 0.0], [-6.579, 11.395, 0.0], [0.0, 0.0, 22.0]], "atoms": ["Ga1 0.00 0.00 0.00", "C2 1.22 1.53 0.24", "O3 -0.17 0.06 -2.20", "H 1.53 1.60 1.28", "H 0.76 2.49 -0.02", "H 2.14 1.41 -0.35", "C 0.83 -1.80 0.14", "H 0.20 -2.56 -0.33", "H 0.95 -2.09 1.19", "H 1.82 -1.77 -0.31", "C -1.94 0.18 0.25", "H -2.20 0.17 1.31", "H -2.32 1.12 -0.16", "H -2.49 -0.64 -0.21", "H -0.95 0.63 -2.43", "Si 0.88 0.04 -3.47", "H 1.70 -3.37 -1.32", "H 1.54 2.98 -2.02", "H -0.77 -2.01 -2.83", "H 2.63 1.36 -2.81", "N -2.30 1.10 -3.48", "N -0.07 0.10 -4.92", "N 1.90 -1.32 -3.31", "O 1.82 -3.79 -2.18", "O 1.81 3.91 -2.12", "H -2.82 0.49 -2.85", "N 1.89 1.41 -3.50", "H -1.59 -3.76 -2.20", "N -0.44 -2.72 -3.49", "O -4.80 0.05 -2.14", "O -2.50 3.51 -2.11", "O 4.05 -0.25 -2.13", "Si -1.80 0.25 -4.90", "H -4.99 -0.90 -2.21", "Si 1.26 -2.92 -3.45", "H -1.58 3.82 -2.17", "H -3.92 -2.49 -2.83", "H 3.83 -3.31 -2.84"]}, "run_times": ["the ground state of a slab in VASP, in PBEsol and then r²SCAN and then HSE06, with its answer to a field (163 atoms): 1,610 s on 16 vCPUs (AMD EPYC).", "a core hole of a slab in VASP, in PBEsol and then r²SCAN and then HSE06, 3 runs (163 atoms): 670 to 1,228 s each on 16 vCPUs (AMD EPYC, Intel Xeon)."]}